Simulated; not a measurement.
{"formula": "CaBeNbN3", "space_group": "P2_1/m", "property": "orbital make-up of the electronic states", "method": {"name": "r²SCAN, with Löwdin's projections of the states", "program": "our DFT code", "known_error": "In our tests on 61 crystals, our DFT code and VASP agreed within 0.05 eV on a centre and 1 point on a share nine times in ten, but another choice of orbitals often changes a share by 10 to 60% of itself, and typically moves a centre by 0.1 eV, or by 0.3 for an early metal's d and 0.7 for a metal's p."}, "notes": ["Our DFT code projects the states on free atoms' orbitals, made orthogonal by Löwdin's method, and our own script averages over energy, so counts and shares are approximate.", "A shell's centre is the mean energy of the middle 80% of its filled states, over all its element's atoms, and its marks are the means around their 10% and 90% points. Its count includes its share of the bonds, so a formally empty shell has one too.", "What a shell has below the lowest energy that is counted, as in the 2s bands of N, O and F, is left out, so its count can be short.", "Energies are from the valence-band top, and states are counted down to −12 eV. A shell may have gaps between its marks, so its centre is a mean and needn't be a level. Weight in a distant band can pull a mark far out, and the centre too.", "The shares of the highest filled and the lowest empty state are means over any states that are degenerate with them. Those within 0.3 eV can differ, since a flatter band nearby can outweigh that state.", "The rest of the states lies in shells that aren't named, such as most elements' outer s, or in no orbital, as between the atoms. Most metals' empty p shells aren't projected on, so their neighbours' counts and shares take in part of that weight.", "The empty d shell of Ca is projected on for the shares, and not for the counts.", "The d shell of Ca is wide enough to take in part of the neighbours' states, so its weight in the filled states can be too high.", "The remaining notes are on the crystal's structure and ground state.", "The gap in r²SCAN is typically 20 to 30% too narrow, by our tests."], "values": {"filled_shells": {"Nb 4d": {"electrons_per_atom": 2.8, "centre_eV": -3.76, "lower_mark_eV": -5.3, "upper_mark_eV": -1.8}, "N 2p": {"electrons_per_atom": 4.3, "centre_eV": -2.62, "lower_mark_eV": -4.9, "upper_mark_eV": -0.7}}, "shares_within_0.3_eV_of_the_valence_band_top_percent": {"N 2p": 92, "Ca 3d": 3, "Nb 4d": 2, "the rest": 3}, "shares_within_0.3_eV_of_the_conduction_band_bottom_percent": {"Nb 4d": 52, "N 2p": 22, "Ca 3d": 20, "the rest": 6}, "shares_of_the_highest_filled_state_percent": {"N 2p": 97, "the rest": 3}, "shares_of_the_lowest_empty_state_percent": {"Nb 4d": 45, "Ca 3d": 24, "N 2p": 24, "the rest": 7}}, "structure": {"cell": {"a": 6.725, "b": 3.108, "c": 6.826, "beta": 104.74}, "sites": [["Ca", "2e", 0.1897, 0.25, 0.2222], ["Be", "2e", 0.0789, 0.25, 0.5985], ["Nb", "2e", 0.6662, 0.25, 0.1716], ["N", "2e", 0.1309, 0.25, 0.8542], ["N", "2e", 0.5486, 0.25, 0.8403], ["N", "2e", 0.8259, 0.25, 0.4706]], "relaxed_in": "r²SCAN", "starting_structure": "a calculated one from the Alexandria database"}, "ground_state": {"method": "r²SCAN", "program": "our DFT code", "energy_above_hull_meV_per_atom": 34, "magnetic_order": "none"}, "run_times": {"this_property": ["Our DFT code, r²SCAN single point with density of states, 2 runs (12 atoms, 128 k-points, 1,458-point k-mesh for the density of states): 14 to 24 s each on 16 vCPUs.", "Of these, the runs added for the analysis of the shells (methods run: r²SCAN) used 6.4 vCPU-minutes.", "Of these, the runs added for the analysis of the band edges (methods run: r²SCAN) used 3.7 vCPU-minutes.", "A calculation may also rest on runs that weren't added for it."]}}